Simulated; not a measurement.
{"material": "amorphous Ta₇₄Ge₂₆ oxide", "nominal_atomic_percent": {"Ge": 7.72, "O": 70.33, "Ta": 21.96}, "how_its_cells_were_made": "The learned potential PET-MAD-S 1.6 cooled 6 melts of about 100 atoms (starting temperature 4100 to 4500 K) at 91 to 98 K/ps, with its pressure corrected to DFT's, to 45% of their starting temperature, and then to 300 K in a few ps. VASP, in r²SCAN+rVV10 without spin, then relaxed each glass's atoms and volume at 0 K. Springs kept the hot anions from pairing. So fast a quench leaves more disorder than a real glass has, and the composition may really crystallise or unmix.", "cell": "Number 4 of 6. One cell's values scatter about the glass's.", "atoms_in_the_cell": {"Ge": 8, "O": 71, "Ta": 22}, "structure": {"method": "A learned potential's quench, last relaxed in r²SCAN+rVV10 by our DFT code.", "cubic_cell_side_angstrom": 11.255, "positions_angstrom": {"Ge": [[9.64, 8.36, 10.92], [1.18, 7.94, 9.64], [0.6, 4.47, 7.74], [3.42, 0.04, 10.09], [3.66, 6.4, 5.54], [8.64, 3.92, 8.45], [4.67, 1.09, 6.83], [4.79, 8.45, 3.39]], "O": [[4.88, 5.45, 6.35], [6.43, 3.26, 10.68], [9.81, 0.9, 9.2], [1.58, 10.79, 6.48], [4.58, 4.87, 8.86], [10.24, 3.71, 7.81], [0.79, 1.56, 7.81], [8.76, 4.43, 10.08], [7.6, 2.8, 1.75], [8.21, 9.11, 4.18], [7.02, 5.75, 0.98], [8.24, 3.67, 5.46], [1.65, 4.1, 9.06], [0.49, 5.52, 2.84], [10.65, 10.48, 4.23], [2.75, 3.9, 0.23], [1.34, 9.44, 2.61], [2.92, 9.22, 5.02], [7.9, 8.43, 0.35], [3.31, 10.11, 8.86], [9.57, 4.38, 1.33], [6.35, 10.51, 1.36], [1.36, 8.65, 8.03], [9.07, 0.89, 6.65], [8.74, 5.66, 3.44], [4.03, 9.96, 2.84], [1.44, 3.72, 6.4], [6.11, 1.56, 5.96], [2.31, 5.46, 4.91], [6.21, 7.69, 7.32], [9.19, 7.3, 6.28], [0.48, 8.42, 5.49], [8.84, 9.67, 9.84], [0.63, 10.77, 10.21], [10.07, 6.8, 0.41], [4.09, 6.97, 3.93], [1.59, 8.46, 11.2], [5.65, 1.13, 2.76], [3.43, 7.6, 6.83], [8.1, 1.18, 3.91], [10.22, 9.66, 7.52], [7.6, 2.5, 8.32], [7.07, 11.1, 9.04], [10.66, 7.85, 9.46], [4.28, 6.24, 11.2], [4.47, 10.64, 6.65], [5.65, 8.93, 10.5], [5.03, 0.48, 10.79], [10.61, 5.13, 5.19], [7.72, 9.85, 6.85], [3.42, 1.58, 1.59], [0.97, 0.65, 1.4], [2.41, 1.44, 10.11], [1.47, 3.27, 2.75], [10.45, 9.45, 0.87], [0.28, 6.17, 7.5], [7.48, 0.89, 11.21], [8.8, 10.93, 1.95], [6.46, 6.47, 9.67], [0.24, 2.48, 4.83], [7.09, 6.54, 5.16], [3.31, 1.95, 6.19], [5.73, 9.01, 4.77], [1.85, 0.57, 4.3], [3.07, 10.47, 0.41], [2.21, 6.56, 9.51], [4.9, 1.59, 8.5], [10.18, 7.82, 2.92], [5.54, 7.92, 1.91], [7.73, 5.14, 7.51], [0.29, 2.55, 11.04]], "Ta": [[4.51, 0.04, 1.63], [3.12, 5.03, 10.02], [7.9, 1.84, 5.6], [0.9, 4.32, 4.41], [1.79, 2.46, 1.13], [8.89, 10.8, 8.1], [7.4, 0.97, 2.07], [1.05, 10.11, 0.83], [8.69, 5.54, 5.27], [6.42, 1.7, 9.7], [9.58, 9.58, 3.05], [7.2, 8.41, 5.74], [5.86, 7.15, 0.17], [7.89, 4.21, 0.51], [10.91, 7.93, 7.01], [0.37, 1.28, 9.65], [2.96, 9.48, 7.0], [5.98, 5.94, 7.9], [7.08, 10.07, 10.81], [1.36, 10.05, 4.41], [10.14, 6.05, 2.15], [1.46, 1.59, 6.02]]}}, "density": {"method": "The volume that VASP's r²SCAN+rVV10 gave after the learned potential's quench.", "known_error": "It was 4% from the measured density (root mean square) in 45 oxide glasses and dense films.", "g_per_cm3": 6.64}, "thermal_conductivity": {"method": "Calculated by the harmonic theory of Allen and Feldman, in r²SCAN+rVV10 without spin, by our plane-wave PAW DFT code. That relaxed the cell's atoms again at its volume, to 0.003 eV/Å, and found its force constants by perturbation theory, at 500 eV and Γ. They were interpolated to 4×4×4 wavevectors, with the long-ranged forces of the Born charges. A mode's diffusivity sums its couplings to the others by the heat flux, and we gave that sum's delta function a Gaussian's standard deviation of 1.1 meV, which is four spacings of the lower half of the modes. The modes have Bose–Einstein statistics, and the structure is frozen at every temperature. Anharmonicity, the long free paths of sound waves, any electrons' heat and a film's interfaces are left out.", "known_error": "It usually reads low, and it failed its check on films. For about 55 bulk oxide glasses at room temperature, it gave a median 0.8 of the measured value, and 0.65 to 1.1 for eight in ten. About a quarter of those were measured as diffusivities, which we multiplied by our own heat capacities. For 19 oxide and nitride films the median was 0.8 too, but that range was 0.5 to 1.6, and it predicted the changes between one laboratory's films no better than assuming none. In–Zn and In–Ga–Zn oxides read 0.45 to 0.75, and no oxide of Hf or Zr could be checked. Other temperatures are nearly unchecked, and the cold values can be much lower still, as Si₃N₄'s was at 100 K.", "at_300_k_w_per_m_k": 0.644, "along_x_y_and_z_at_300_k_w_per_m_k": [0.603, 0.657, 0.671], "by_temperature_w_per_m_k": {"100 K": 0.344, "150 K": 0.458, "200 K": 0.539, "250 K": 0.598, "300 K": 0.644, "400 K": 0.705, "500 K": 0.743, "600 K": 0.766}}, "dielectric_response": {"method": "Perturbation theory in r²SCAN+rVV10 by our DFT code, on a shifted 2×2×2 mesh, with the ions' part from the harmonic modes at Γ. One soft mode can dominate that part in a cell.", "known_error": "These weren't themselves checked against measurements. In 356 oxide cells both constants were a median 2% above those of a method in VASP, whose static constant erred by about 25% against measured oxides. That one was 1.6 to 1.8 times too high for five of nine films with much La or Zr, and only 0.4 to 0.6 of the four highest measured constants, those of Nb₂O₅, SrTa₂O₆, LaLuO₃ and a bismuth borate.", "electronic_dielectric_constant": 3.93, "static_dielectric_constant": 15.1, "mean_born_charges_e": {"Ge": 4.0, "O": -2.33, "Ta": 6.06}}, "run_times": ["r²SCAN+rVV10 relaxation, perturbation theory with a field and Allen–Feldman sums in our DFT code (101 atoms): 615 s on 16 vCPUs (AMD EPYC)."]}